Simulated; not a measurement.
{"formula": "Cs2SrP2O7", "space_group": "C2/c", "property": "band gap", "method": {"name": "HSE06, without phonons or spin–orbit coupling, but for the values that name the coupling", "program": "dft"}, "structure": {"cell": {"a": 10.58, "b": 6.079, "c": 13.522, "beta": 106.37}, "sites": [["Cs", "8f", 0.144, 0.2737, 0.6666], ["Sr", "4c", 0.25, 0.25, 0], ["P", "8f", 0.0351, 0.232, 0.3676], ["O", "4e", 0, 0.3278, 0.25], ["O", "8f", 0.0975, 0.2096, 0.1099], ["O", "8f", 0.1059, 0.0132, 0.3699], ["O", "8f", 0.1208, 0.4145, 0.4281]], "relaxed_in": "r²SCAN", "starting_structure": "a measured one from the Crystallography Open Database"}, "values": {"band_gap_eV": 6.74, "gap_type": "direct", "valence_top_at": "Γ", "conduction_bottom_at": "Γ", "least_direct_gap_eV": 6.74, "band_gap_with_spin_orbit_eV": 6.74}, "ground_state": {"method": "r²SCAN", "program": "dft", "energy_above_hull_meV_per_atom": 0, "band_gap_eV": 5.73, "magnetic_order": "none"}, "notes_on_the_results": {"notes": ["Spin–orbit coupling doesn't change the gap in r²SCAN on this structure, and so is taken not to change HSE06's."], "on_the_method": {"known_error": "In our tests on 19 crystals other than halides to which it gave over 6 eV, HSE06 missed the measured gap, mostly an edge of absorption, by 0.65 eV on average, and was usually too narrow."}}, "run_times": {"this_property": ["HSE06 single point with band energies (24 atoms, 15 k-points, bands at 5 k-points): 19 s on 16 vCPUs (AMD EPYC).", "r²SCAN+SOC single point with band energies (24 atoms, 30 k-points, with a search for the band edges over many further k-points): 33 s on 16 vCPUs (AMD EPYC).", "Together these used 14 vCPU-minutes.", "Of these, the runs added for a study of the band edges with spin–orbit coupling (methods run: r²SCAN+SOC) used 8.8 vCPU-minutes.", "A calculation may also rest on runs that weren't added for it."]}}